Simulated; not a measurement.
{"formula": "Rb3Cr(O2)4", "space_group": "I-42m", "property": "effective masses", "method": {"name": "r²SCAN without spin–orbit coupling or phonons, as the bare bands' conductivity masses, averaged over each edge's carriers at 300 K", "program": "The DFT code and BoltzTraP2 26.3.1"}, "notes": ["A carrier's mass is the harmonic mean over directions.", "The distance to the next band is the least at one k-point, among the states within 0.1 eV of the edge.", "A density-of-states mass is that of one band with both spins which would hold as many carriers.", "The moments are held in their order, which a real crystal may have lost at 300 K. Another order, even of nearly the same energy, can halve or double a heavy mass.", "Values are capped at 50 mₑ. A heavier mass is only rough, and the interpolation's noise can make it far too light.", "Coordinates of k are in the reciprocal axes of the conventional cell.", "The remaining notes are on the crystal's structure and ground state.", "r²SCAN can choose the wrong magnetic order, or give one to a crystal that really has none."], "caution": "Some of these results are doubtful; see the notes after them.", "values": {"electron_mass_mₑ": 15, "electron_masses_by_direction_mₑ": {"in the ab plane": 12, "along c": 30}, "electron_density_of_states_mass_mₑ": 9.2, "effective_density_of_conduction_states_at_300_K_per_cm3": 7e+20, "conduction_bottom_at": "zone-boundary point k = (0, 0, 1)", "distance_to_the_next_conduction_band_of_its_spin_eV": 0.0, "distance_to_the_conduction_bottom_of_the_other_spin_eV": 0.03, "hole_mass_mₑ": 7.8, "hole_masses_by_direction_mₑ": {"in the ab plane": 5.3, "along c": "over 50"}, "hole_density_of_states_mass_mₑ": 11, "effective_density_of_valence_states_at_300_K_per_cm3": 9.5e+20, "valence_top_at": "zone-boundary point k = (0.5, 0.5, 0)", "distance_to_the_next_valence_band_of_its_spin_eV": 0.14, "distance_to_the_valence_top_of_the_other_spin_eV": 0.0}, "structure": {"cell": {"a": 6.979, "c": 7.793}, "sites": [["Rb", "2a", 0, 0, 0], ["Rb", "4d", 0, 0.5, 0.25], ["Cr", "2b", 0, 0, 0.5], ["O", "8i", 0.1288, 0.1288, 0.3245], ["O", "8i", 0.1976, 0.1976, 0.4862]], "relaxed_in": "r²SCAN", "starting_structure": "a calculated one from the Materials Cloud three-dimensional crystals database, as copied in the data set Massive Atomic Diversity"}, "ground_state": {"method": "r²SCAN", "program": "dft", "energy_above_hull_meV_per_atom": 231, "magnetic_order": "ferromagnetic", "kind_of_order_is_decided_in_this_method": false}, "notes_on_the_results": {"notes": ["Holes, whose edge lies at the zone-boundary point k = (0.5, 0.5, 0): 5.27 mₑ in the ab plane and 430 along c, with a harmonic mean of 7.85. Their density-of-states mass, that of one band with both spins which would hold as many carriers as all their valleys do, is 11.3 mₑ. At the edge's own wavevector, the next band of its spin lies 0.28 eV lower. Among the states within 0.1 eV of the edge, that vertical distance falls to about 0.14 eV. The other spin's edge lies at about the same level.", "HSE06 puts the conduction bottom at zone-boundary point k = (0.5, 0.5, 0), so the electrons' masses may differ from these.", "The remaining notes are on the crystal's structure and ground state.", "The magnetic order is undecided, since the lowest states are too close to rank with confidence.", "The gap depends on the order: in r²SCAN and on the same k-points, another state, with opposed spins and no net moment, has a gap that is 0.06 eV wider.", "Without a U, the gap in r²SCAN of a compound with moments on an open d shell can be several times too narrow."], "on_the_method": {"known_error": "We have no test on magnets or on bands as narrow as its electrons' and holes', whose masses depend strongly on the functional, and whose real carriers often hop as small polarons."}}, "run_times": {"this_property": ["r²SCAN single point with band energies, 4 runs (12 atoms, 192 k-points, spin-polarised): from 12 s (bands at 40 k-points) to 47 s (bands at 320 k-points) on 16 vCPUs (AMD EPYC), summing to 1.9 min.", "BoltzTraP2, band interpolation and Boltzmann transport (12 atoms, 12 bands, 162 irreducible k-points): 8 s on 4 vCPUs (Intel Xeon).", "Together these used 31 vCPU-minutes."]}}